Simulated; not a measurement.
{"formula": "C8H8BrNO", "space_group": "P-1", "property": "electric field gradients and quadrupole couplings", "method": {"name": "r²SCAN+rVV10", "program": "dft", "known_error": "In our tests on 74 crystals, 83 quadrupole couplings of various elements lay typically 10% from the measured ones, and within 25% four times in five, though small ones can be far off."}, "notes": ["The gradients are for atoms at rest. Vzz is the tensor's principal value of largest size. A coupling is the size of eQVzz/h, for the isotope's tabulated quadrupole moment Q (Stone, IAEA, INDC(NDS)-0833, 2021). A site's number counts its element's sites in the structure's order.", "Our tests had no ²H, and no ¹⁴N in a molecule. Where water or a CH₃, NH₃ or NH₄ group turns, a measured coupling is an average, and can be far smaller.", "The remaining notes are on the crystal's structure and ground state.", "In a crystal of molecules, the gap in r²SCAN+rVV10 was typically 35 to 45% narrower than by G₀W₀ in our tests."], "caution": "Some of these results are doubtful; see the notes after them.", "values": {"sites": {"C1": {"Vzz_1e21_V_per_m2": 3.0, "asymmetry": 0.07}, "C2": {"Vzz_1e21_V_per_m2": 2.42, "asymmetry": 0.23}, "C3": {"Vzz_1e21_V_per_m2": 2.61, "asymmetry": 0.24}, "C4": {"Vzz_1e21_V_per_m2": 2.44, "asymmetry": 0.47}, "C5": {"Vzz_1e21_V_per_m2": 0.91, "asymmetry": 0.44}, "C6": {"Vzz_1e21_V_per_m2": 2.64, "asymmetry": 0.2}, "C7": {"Vzz_1e21_V_per_m2": 2.92, "asymmetry": 0.01}, "C8": {"Vzz_1e21_V_per_m2": -3.48, "asymmetry": 0.53}, "C9": {"Vzz_1e21_V_per_m2": -3.5, "asymmetry": 0.63}, "C10": {"Vzz_1e21_V_per_m2": 2.96, "asymmetry": 0.02}, "C11": {"Vzz_1e21_V_per_m2": 1.01, "asymmetry": 0.41}, "C12": {"Vzz_1e21_V_per_m2": 2.37, "asymmetry": 0.51}, "C13": {"Vzz_1e21_V_per_m2": 2.71, "asymmetry": 0.24}, "C14": {"Vzz_1e21_V_per_m2": 2.68, "asymmetry": 0.21}, "C15": {"Vzz_1e21_V_per_m2": 3.1, "asymmetry": 0.12}, "C16": {"Vzz_1e21_V_per_m2": 2.52, "asymmetry": 0.23}, "H1": {"Vzz_1e21_V_per_m2": 2.85, "asymmetry": 0.06, "isotope": "2H", "quadrupole_coupling_size_MHz": 0.197, "highest_NQR_line_MHz": 0.151}, "H2": {"Vzz_1e21_V_per_m2": 2.8, "asymmetry": 0.03, "isotope": "2H", "quadrupole_coupling_size_MHz": 0.194, "highest_NQR_line_MHz": 0.147}, "H3": {"Vzz_1e21_V_per_m2": 2.87, "asymmetry": 0.06, "isotope": "2H", "quadrupole_coupling_size_MHz": 0.198, "highest_NQR_line_MHz": 0.151}, "H4": {"Vzz_1e21_V_per_m2": 2.86, "asymmetry": 0.06, "isotope": "2H", "quadrupole_coupling_size_MHz": 0.198, "highest_NQR_line_MHz": 0.151}, "H5": {"Vzz_1e21_V_per_m2": 2.77, "asymmetry": 0.03, "isotope": "2H", "quadrupole_coupling_size_MHz": 0.191, "highest_NQR_line_MHz": 0.145}, "H6": {"Vzz_1e21_V_per_m2": 2.82, "asymmetry": 0.04, "isotope": "2H", "quadrupole_coupling_size_MHz": 0.195, "highest_NQR_line_MHz": 0.148}, "H7": {"Vzz_1e21_V_per_m2": 2.86, "asymmetry": 0.06, "isotope": "2H", "quadrupole_coupling_size_MHz": 0.198, "highest_NQR_line_MHz": 0.152}, "H8": {"Vzz_1e21_V_per_m2": 2.84, "asymmetry": 0.04, "isotope": "2H", "quadrupole_coupling_size_MHz": 0.196, "highest_NQR_line_MHz": 0.149}, "H9": {"Vzz_1e21_V_per_m2": 2.72, "asymmetry": 0.25, "isotope": "2H", "quadrupole_coupling_size_MHz": 0.188, "highest_NQR_line_MHz": 0.152}, "H10": {"Vzz_1e21_V_per_m2": 2.73, "asymmetry": 0.04, "isotope": "2H", "quadrupole_coupling_size_MHz": 0.189, "highest_NQR_line_MHz": 0.143}, "H11": {"Vzz_1e21_V_per_m2": 3.05, "asymmetry": 0.22, "isotope": "2H", "quadrupole_coupling_size_MHz": 0.211, "highest_NQR_line_MHz": 0.169}, "H12": {"Vzz_1e21_V_per_m2": 2.79, "asymmetry": 0.04, "isotope": "2H", "quadrupole_coupling_size_MHz": 0.193, "highest_NQR_line_MHz": 0.146}, "H13": {"Vzz_1e21_V_per_m2": 2.88, "asymmetry": 0.07, "isotope": "2H", "quadrupole_coupling_size_MHz": 0.199, "highest_NQR_line_MHz": 0.153}, "H14": {"Vzz_1e21_V_per_m2": 2.88, "asymmetry": 0.05, "isotope": "2H", "quadrupole_coupling_size_MHz": 0.199, "highest_NQR_line_MHz": 0.152}, "H15": {"Vzz_1e21_V_per_m2": 2.84, "asymmetry": 0.06, "isotope": "2H", "quadrupole_coupling_size_MHz": 0.196, "highest_NQR_line_MHz": 0.15}, "H16": {"Vzz_1e21_V_per_m2": 2.86, "asymmetry": 0.06, "isotope": "2H", "quadrupole_coupling_size_MHz": 0.197, "highest_NQR_line_MHz": 0.151}, "O1": {"Vzz_1e21_V_per_m2": 19.9, "asymmetry": 0.58, "isotope": "17O", "quadrupole_coupling_size_MHz": 12.3, "highest_NQR_line_MHz": 3.5}, "O2": {"Vzz_1e21_V_per_m2": 19.7, "asymmetry": 0.68, "isotope": "17O", "quadrupole_coupling_size_MHz": 12.2, "highest_NQR_line_MHz": 3.41}, "N1": {"Vzz_1e21_V_per_m2": -9.87, "asymmetry": 0.86, "isotope": "14N", "quadrupole_coupling_size_MHz": 4.88, "highest_NQR_line_MHz": 4.71}, "N2": {"Vzz_1e21_V_per_m2": -9.9, "asymmetry": 0.89, "isotope": "14N", "quadrupole_coupling_size_MHz": 4.89, "highest_NQR_line_MHz": 4.76}, "Br1": {"Vzz_1e21_V_per_m2": 73.9, "asymmetry": 0.11, "Vzz_axis": "towards a neighbouring C", "isotope": "79Br", "quadrupole_coupling_size_MHz": 551, "highest_NQR_line_MHz": 276}, "Br2": {"Vzz_1e21_V_per_m2": 73.2, "asymmetry": 0.08, "Vzz_axis": "towards a neighbouring C", "isotope": "79Br", "quadrupole_coupling_size_MHz": 547, "highest_NQR_line_MHz": 274}}}, "structure": {"cell": {"a": 9.109, "b": 9.099, "c": 10.891, "alpha": 100.34, "beta": 102.58, "gamma": 110.54}, "sites": [["C", "2i", 0.0209, 0.1633, 0.3447], ["C", "2i", 0.0329, 0.2006, 0.1243], ["C", "2i", 0.0976, 0.1837, 0.4751], ["C", "2i", 0.113, 0.2139, 0.2609], ["C", "2i", 0.1198, 0.31, 0.0521], ["C", "2i", 0.1875, 0.6071, 0.4977], ["C", "2i", 0.2333, 0.6047, 0.6274], ["C", "2i", 0.2474, 0.7544, 0.4678], ["C", "2i", 0.2685, 0.2529, 0.522], ["C", "2i", 0.2849, 0.2808, 0.3109], ["C", "2i", 0.2954, 0.6193, 0.9177], ["C", "2i", 0.3434, 0.7463, 0.7265], ["C", "2i", 0.3538, 0.8979, 0.5647], ["C", "2i", 0.3633, 0.2992, 0.4407], ["C", "2i", 0.4031, 0.893, 0.693], ["C", "2i", 0.3987, 0.7405, 0.8623], ["H", "2i", 0.0255, 0.1491, 0.5403], ["H", "2i", 0.0415, 0.3671, 0.0097], ["H", "2i", 0.1122, 0.8876, 0.6912], ["H", "2i", 0.1054, 0.4954, 0.4218], ["H", "2i", 0.1397, 0.2391, 0.9699], ["H", "2i", 0.173, 0.5449, 0.8492], ["H", "2i", 0.1846, 0.4897, 0.6506], ["H", "2i", 0.2367, 0.4055, 0.1156], ["H", "2i", 0.2898, 0.9991, 0.0858], ["H", "2i", 0.284, 0.6843, 1.0074], ["H", "2i", 0.2935, 0.0745, 0.9099], ["H", "2i", 0.3546, 0.5391, 0.9447], ["H", "2i", 0.3599, 0.3181, 0.2483], ["H", "2i", 0.3961, 1.0127, 0.5406], ["H", "2i", 0.4839, 1.0056, 0.7686], ["H", "2i", 0.4963, 0.3511, 0.4779], ["O", "2i", 0.1784, 0.9086, 0.0588], ["O", "2i", 0.406, 0.162, 0.9431], ["N", "2i", 0.1156, 0.9079, 0.9305], ["N", "2i", 0.4554, 0.1538, 0.0704], ["Br", "2i", 0.18, 0.7649, 0.293], ["Br", "2i", 0.3729, 0.2889, 0.7026]], "relaxed_in": "r²SCAN+rVV10", "starting_structure": "a measured one from the Crystallography Open Database"}, "ground_state": {"method": "r²SCAN+rVV10", "program": "dft", "energy_above_hull_meV_per_atom": 333, "magnetic_order": "none"}, "notes_on_the_results": {"notes": ["By Löwdin's projections, Br1's p orbital along the axis of Vzz holds 1.19 electrons, and the two across it 1.94 each on average; Br2's p orbital along the axis of Vzz holds 1.20 electrons, and the two across it 1.94 each on average. These counts move charge from anions to cations, so they compare only between sites with like neighbours, and to about 0.03 electron. In our tests such counts followed large changes of a gradient, but not always those of about 10%.", "Where the asymmetry is near 1, Vzz's sign and axis say little."]}, "run_times": {"this_property": ["r²SCAN+rVV10 single point with electric field gradients (76 atoms, 48 k-points): 38 s on 16 vCPUs (Intel Xeon).", "r²SCAN+rVV10 single point (76 atoms, 48 k-points): 52 s on 16 vCPUs (AMD EPYC).", "Together these used 24 vCPU-minutes."]}}